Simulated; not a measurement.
{"formula": "LiNb3O8", "space_group": "Cm", "property": "Raman spectrum", "method": {"name": "harmonic modes at Γ, from force constants, Born charges and Raman tensors by perturbation theory in r²SCAN, with Placzek's formula for a powder's areas at 532 nm and 300 K, off resonance", "program": "The DFT code, with our own scripts for the modes, their symmetries and their areas", "known_error": "In our tests on 40 insulators, half of 110 measured Raman lines were met within 1.4%, and nine in ten within 7%; the line of largest area was the one that is measured strongest in 8 of 10 crystals (whose spectra we took from memory), and no efficiency was set against a measured one."}, "notes": ["Strongest means of largest area. Widths aren't calculated, and a narrow line may stand taller.", "Only a few kinds of bond are examined in naming a mode's motion, so it may also stretch others.", "Stability away from Γ wasn't calculated.", "The remaining notes are on the crystal's structure and ground state.", "The gap in r²SCAN is typically 20 to 30% too narrow, by our tests."], "caution": "Some of these results are doubtful; see the notes after them.", "values": {"lines_allowed_by_symmetry": 33, "strongest_line_cm-1": 135, "strongest_line_percent_of_area": 18, "strongest_line_efficiency_1e-9_per_cm_per_sr": 410, "total_efficiency_1e-9_per_cm_per_sr": 2300, "lines": [{"frequency_cm-1": 72, "symmetry": "A″", "area_percent_of_strongest": 21, "kinetic_energy_and_motion": "Nb 91%"}, {"frequency_cm-1": 96, "symmetry": "A′", "area_percent_of_strongest": 11, "kinetic_energy_and_motion": "Nb 74%, O 24%"}, {"frequency_cm-1": 135, "symmetry": "A″", "area_percent_of_strongest": 100, "kinetic_energy_and_motion": "Nb 93%"}, {"frequency_cm-1": 144, "symmetry": "A′", "area_percent_of_strongest": 21, "kinetic_energy_and_motion": "O 82%, Nb 17%"}, {"frequency_cm-1": 152, "symmetry": "A′", "area_percent_of_strongest": 4, "kinetic_energy_and_motion": "Nb 66%, O 30%"}, {"frequency_cm-1": 160, "symmetry": "A″", "area_percent_of_strongest": 4, "kinetic_energy_and_motion": "O 85%"}, {"frequency_cm-1": 182, "symmetry": "A′", "area_percent_of_strongest": 3, "kinetic_energy_and_motion": "O 72%, Nb 26%"}, {"frequency_cm-1": 201, "symmetry": "A″", "area_percent_of_strongest": 4, "kinetic_energy_and_motion": "O 45%, Li 44%"}, {"frequency_cm-1": 205, "symmetry": "A″", "area_percent_of_strongest": 46, "kinetic_energy_and_motion": "O 84%"}, {"frequency_cm-1": 223, "symmetry": "A″", "area_percent_of_strongest": 17, "kinetic_energy_and_motion": "O 54%, Li 38%"}, {"frequency_cm-1": 228, "symmetry": "A′", "area_percent_of_strongest": 29, "kinetic_energy_and_motion": "O 73%, Li 18%"}, {"frequency_cm-1": 232, "symmetry": "A′", "area_percent_of_strongest": 10, "kinetic_energy_and_motion": "O 61%, Li 28%"}, {"frequency_cm-1": 267, "symmetry": "A′", "area_percent_of_strongest": 3, "kinetic_energy_and_motion": "O 87%"}, {"frequency_cm-1": 269, "symmetry": "A″", "area_percent_of_strongest": 2, "kinetic_energy_and_motion": "O 94%"}, {"frequency_cm-1": 283, "symmetry": "A′", "area_percent_of_strongest": 4, "kinetic_energy_and_motion": "O 48%, Nb 30%, Li 22%"}, {"frequency_cm-1": 305, "symmetry": "A′", "area_percent_of_strongest": 4, "kinetic_energy_and_motion": "O 66%, Nb 30%"}, {"frequency_cm-1": 313, "symmetry": "A″", "area_percent_of_strongest": 10, "kinetic_energy_and_motion": "O 99%"}, {"frequency_cm-1": 332, "symmetry": "A′", "area_percent_of_strongest": 7, "kinetic_energy_and_motion": "O 78%, Nb 22%"}, {"frequency_cm-1": 352, "symmetry": "A′", "area_percent_of_strongest": 31, "kinetic_energy_and_motion": "O 57%, Nb 42%"}, {"frequency_cm-1": 371, "symmetry": "A′", "area_percent_of_strongest": 15, "kinetic_energy_and_motion": "O 57%, Nb 32%"}, {"frequency_cm-1": 378, "symmetry": "A′", "area_percent_of_strongest": 4, "kinetic_energy_and_motion": "O 81%"}, {"frequency_cm-1": 423, "symmetry": "A′", "area_percent_of_strongest": 14, "kinetic_energy_and_motion": "O 74%, Li 17%"}, {"frequency_cm-1": 452, "symmetry": "A′", "area_percent_of_strongest": 3, "kinetic_energy_and_motion": "O 73%"}, {"frequency_cm-1": 473, "symmetry": "A″", "area_percent_of_strongest": 10, "kinetic_energy_and_motion": "O 97%; stretches Nb–O"}, {"frequency_cm-1": 496, "symmetry": "A′", "area_percent_of_strongest": 13, "kinetic_energy_and_motion": "O 56%, Li 34%"}, {"frequency_cm-1": 502, "symmetry": "A″", "area_percent_of_strongest": 1, "kinetic_energy_and_motion": "O 96%; stretches Nb–O"}, {"frequency_cm-1": 507, "symmetry": "A′", "area_percent_of_strongest": 9, "kinetic_energy_and_motion": "O 64%, Li 28%"}, {"frequency_cm-1": 606, "symmetry": "A′", "area_percent_of_strongest": 13, "kinetic_energy_and_motion": "O 87%; stretches Nb–O"}, {"frequency_cm-1": 665, "symmetry": "A″", "area_percent_of_strongest": 62, "kinetic_energy_and_motion": "O 99%; stretches Nb–O"}, {"frequency_cm-1": 689, "symmetry": "A′", "area_percent_of_strongest": 38, "kinetic_energy_and_motion": "O 89%; stretches Nb–O"}, {"frequency_cm-1": 781, "symmetry": "A′", "area_percent_of_strongest": 13, "kinetic_energy_and_motion": "O 93%; stretches Nb–O"}, {"frequency_cm-1": 858, "symmetry": "A′", "area_percent_of_strongest": 6, "kinetic_energy_and_motion": "O 98%; stretches Nb–O"}, {"frequency_cm-1": 963, "symmetry": "A′", "area_percent_of_strongest": 19, "kinetic_energy_and_motion": "O 89%; stretches Nb–O"}], "optical_modes_by_where_symmetry_allows_them": {"Raman and infrared": "22A′ + 11A″"}, "mean_electronic_permittivity": 4.52}, "structure": {"cell": {"a": 12.977, "b": 3.835, "c": 6.747, "beta": 107.84}, "sites": [["Li", "2a", 0, 0, 0], ["Nb", "2a", 0.0806, 0, 0.5609], ["Nb", "2a", 0.2819, 0, 0.0128], ["Nb", "2a", 0.3826, 0, 0.6104], ["O", "2a", 0.0473, 0, 0.2917], ["O", "2a", 0.1336, 0, 0.9101], ["O", "2a", 0.2365, 0, 0.6327], ["O", "2a", 0.3168, 0, 0.3038], ["O", "2a", 0.4239, 0, 0.9029], ["O", "2a", 0.5433, 0, 0.5917], ["O", "2a", 0.8038, 0, 0.9876], ["O", "2a", 0.9201, 0, 0.6017]], "relaxed_in": "r²SCAN", "starting_structure": "a calculated one from the Alexandria database"}, "ground_state": {"method": "r²SCAN", "program": "dft", "energy_above_hull_meV_per_atom": 63, "magnetic_order": "none"}, "notes_on_the_results": {"notes": ["In the vibration at 135 cm⁻¹, with the largest move of an atom taken as 0.1 Å, the first-order changes of length include −0.08 to +0.08 Å for Nb–O (1.73 to 2.00 Å long, and changing most at 1.98) and −0.05 to +0.05 Å for Li–O (1.87 to 2.16 Å long, and changing most at 2.16).", "For the three strongest lines, the sites with at least 15% of the kinetic energy are: Nb3 (48%) and Nb1 (44%) in the A″ line at 135 cm⁻¹; O6 (49%) and O8 (48%) in the A″ line at 665 cm⁻¹; O4 (37%) in the A″ line at 205 cm⁻¹. An element's sites are numbered in the structure's order.", "With a least direct gap of only 2.82 eV in r²SCAN, the Raman strengths are rough, and in our test a gap of 1.2 eV gave ZnO the wrong strongest line. They grow fast as a gap narrows, so any error in the gap shows in them, and a laser of 2.33 eV that is near the real gap, or above it, gives other strengths, by resonance.", "Polar modes are given at their transverse frequencies, with only the Raman area that is scattered within about 15 cm⁻¹ of those. Their longitudinal and oblique waves scatter at other frequencies, up to 1011 cm⁻¹, and are left out of the lines, the total and the shares.", "The remaining notes are on the crystal's structure and ground state.", "The crystal lies 63 meV per atom above another structure of this formula, a measured one (COD 9015591) in space group P2_1/c."]}, "run_times": {"this_property": ["r²SCAN DFPT Γ-point phonons, permittivity and Born charges with their ground state (12 atoms, 108 k-points, further k-points of its own for the field's response): 56 s on 16 vCPUs (Intel Xeon).", "r²SCAN DFPT Raman tensors and χ⁽²⁾ with their ground state (12 atoms, 144 k-points, further k-points of its own for the field's response): 61 s on 16 vCPUs (Intel Xeon).", "Together these used 31 vCPU-minutes."]}}